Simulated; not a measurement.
{"material": "amorphous Si₅₂Al₄₈ oxynitride with 16% N", "nominal_atomic_percent": {"Al": 18.25, "N": 9.92, "O": 52.06, "Si": 19.77}, "how_its_cells_were_made": "The learned potential PET-MAD-S 1.6 cooled 6 melts of about 101 atoms (starting temperature 4100 to 4300 K) at 90 to 95 K/ps, with its pressure corrected to DFT's, to 45% of their starting temperature, and then to 300 K in a few ps. VASP, in r²SCAN+rVV10 without spin, then relaxed each glass's atoms and volume at 0 K. Springs kept the hot anions from pairing. So fast a quench leaves more disorder than a real glass has, and the composition may really crystallise or unmix.", "cell": "Number 2 of 6. One cell's values scatter about the glass's.", "atoms_in_the_cell": {"Al": 18, "N": 10, "O": 52, "Si": 20}, "structure": {"method": "A learned potential's quench, last relaxed in r²SCAN+rVV10 by our DFT code.", "cubic_cell_side_angstrom": 10.434, "positions_angstrom": {"Al": [[6.28, 9.85, 8.98], [0.31, 1.65, 3.58], [8.01, 5.2, 8.51], [10.3, 7.93, 1.89], [4.42, 0.0, 4.89], [7.26, 1.03, 4.32], [9.09, 6.4, 4.36], [10.36, 3.46, 8.76], [1.34, 10.24, 5.74], [9.89, 4.94, 0.93], [6.14, 4.57, 0.45], [5.4, 3.16, 3.04], [8.37, 8.09, 8.22], [6.78, 8.49, 3.41], [3.94, 9.62, 0.07], [3.07, 0.01, 7.92], [3.63, 5.68, 9.45], [1.11, 7.41, 4.58]], "N": [[1.23, 3.15, 4.36], [8.12, 7.92, 4.58], [3.84, 4.04, 3.28], [3.81, 3.09, 5.91], [1.05, 3.68, 7.1], [6.55, 2.92, 4.56], [8.57, 3.45, 8.49], [8.05, 0.96, 0.85], [7.99, 8.71, 9.98], [8.75, 2.13, 3.42]], "O": [[6.16, 2.91, 7.3], [1.27, 9.94, 7.54], [5.75, 10.12, 0.35], [6.96, 7.65, 1.88], [0.36, 8.12, 9.32], [0.03, 6.93, 3.29], [0.06, 6.15, 5.57], [1.43, 6.34, 7.66], [9.16, 8.98, 7.05], [4.44, 5.19, 0.54], [7.24, 5.91, 10.18], [6.89, 5.84, 7.35], [10.08, 0.05, 9.74], [0.05, 1.81, 1.72], [5.98, 4.64, 2.19], [5.75, 0.88, 5.62], [0.03, 5.06, 9.65], [5.15, 8.89, 4.3], [4.54, 9.85, 8.69], [6.3, 3.28, 9.78], [2.33, 9.99, 9.67], [9.24, 6.54, 8.35], [3.93, 7.91, 0.4], [9.3, 6.67, 1.01], [0.27, 8.95, 5.07], [2.05, 6.4, 10.04], [9.41, 9.36, 1.73], [2.95, 1.71, 8.06], [2.44, 5.26, 5.39], [6.59, 8.35, 7.83], [3.99, 1.21, 3.7], [0.93, 2.58, 9.85], [8.4, 0.08, 5.13], [1.56, 0.39, 3.5], [2.76, 7.82, 4.63], [2.86, 6.23, 2.16], [3.12, 10.23, 6.04], [2.54, 2.08, 1.59], [9.18, 3.36, 5.69], [0.91, 4.23, 1.53], [8.66, 3.71, 1.11], [0.29, 1.23, 5.65], [8.39, 4.95, 3.8], [3.52, 10.12, 1.69], [4.92, 7.04, 6.04], [7.13, 0.9, 8.61], [6.73, 10.31, 2.96], [1.44, 8.26, 1.39], [3.29, 4.31, 8.47], [4.67, 6.69, 8.57], [5.81, 2.0, 1.84], [4.94, 6.56, 3.43]], "Si": [[2.6, 7.27, 0.97], [7.12, 2.52, 8.59], [8.84, 2.21, 1.69], [0.53, 6.53, 9.01], [5.73, 6.95, 7.43], [0.86, 9.64, 9.1], [1.23, 2.76, 0.97], [2.83, 3.81, 4.58], [6.47, 0.62, 1.46], [0.31, 2.85, 5.75], [4.31, 5.4, 2.35], [7.76, 7.29, 0.56], [8.21, 3.48, 4.38], [1.21, 5.33, 6.44], [4.33, 7.46, 4.61], [8.91, 10.0, 0.33], [5.48, 2.54, 5.92], [2.97, 3.15, 7.45], [2.89, 0.81, 2.57], [8.99, 9.09, 5.46]]}}, "density": {"method": "The volume that VASP's r²SCAN+rVV10 gave after the learned potential's quench.", "known_error": "It was 4% from the measured density (root mean square) in 45 oxide glasses and dense films.", "g_per_cm3": 2.95}, "thermal_conductivity": {"method": "Calculated by the harmonic theory of Allen and Feldman, in r²SCAN+rVV10 without spin, by our plane-wave PAW DFT code. That relaxed the cell's atoms again at its volume, to 0.003 eV/Å, and found its force constants by perturbation theory, at 500 eV and Γ. They were interpolated to 4×4×4 wavevectors, with the long-ranged forces of the Born charges. A mode's diffusivity sums its couplings to the others by the heat flux, and we gave that sum's delta function a Gaussian's standard deviation of 1.6 meV, which is four spacings of the lower half of the modes. The modes have Bose–Einstein statistics, and the structure is frozen at every temperature. Anharmonicity, the long free paths of sound waves, any electrons' heat and a film's interfaces are left out.", "known_error": "It usually reads low, and it failed its check on films. For about 55 bulk oxide glasses at room temperature, it gave a median 0.8 of the measured value, and 0.65 to 1.1 for eight in ten. About a quarter of those were measured as diffusivities, which we multiplied by our own heat capacities. For 19 oxide and nitride films the median was 0.8 too, but that range was 0.5 to 1.6, and it predicted the changes between one laboratory's films no better than assuming none. In–Zn and In–Ga–Zn oxides read 0.45 to 0.75, and no oxide of Hf or Zr could be checked. Other temperatures are nearly unchecked, and the cold values can be much lower still, as Si₃N₄'s was at 100 K.", "at_300_k_w_per_m_k": 1.2, "along_x_y_and_z_at_300_k_w_per_m_k": [1.26, 1.18, 1.16], "by_temperature_w_per_m_k": {"100 K": 0.497, "150 K": 0.757, "200 K": 0.949, "250 K": 1.09, "300 K": 1.2, "400 K": 1.34, "500 K": 1.43, "600 K": 1.48}}, "dielectric_response": {"method": "Perturbation theory in r²SCAN+rVV10 by our DFT code, on a shifted 2×2×2 mesh, with the ions' part from the harmonic modes at Γ. One soft mode can dominate that part in a cell.", "known_error": "These weren't themselves checked against measurements. In 356 oxide cells both constants were a median 2% above those of a method in VASP, whose static constant erred by about 25% against measured oxides. That one was 1.6 to 1.8 times too high for five of nine films with much La or Zr, and only 0.4 to 0.6 of the four highest measured constants, those of Nb₂O₅, SrTa₂O₆, LaLuO₃ and a bismuth borate.", "electronic_dielectric_constant": 2.86, "static_dielectric_constant": 7.41, "mean_born_charges_e": {"Al": 2.8, "N": -2.13, "O": -1.8, "Si": 3.23}}, "run_times": ["r²SCAN+rVV10 relaxation, perturbation theory with a field and Allen–Feldman sums in our DFT code (100 atoms): 396 s on 16 vCPUs (AMD EPYC)."]}